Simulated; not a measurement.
{"material": "amorphous Ti₁O₁.₇₁N₀.₁₉ on 4H-SiC", "family": "amorphous insulators on GaN and silicon carbide", "design": {"channel": "4H-SiC", "host": "Ti", "guest": null, "share": 0.3, "nitrogen": 0.1}, "what": "one periodic stack of amorphous Ti₁O₁.₇₁N₀.₁₉ and 4H-SiC(0001), with two interfaces", "formula": "Ti34C120H24N8O68Si120", "method": "Quenched from the melt with the learned potential PET-MAD, and partly relaxed in r²SCAN with the channel's inner planes held. The barriers use this stack's line-up, HSE06 edges for the channel, and dielectric-dependent PBE0 edges for the vibrating glass. The channel is two mirrored halves, whose backs are capped with hydrogen and face each other across a gap.", "check_against_measurements": {"summary": "Barriers for holes were compared with 18 photoemission values from three groups, mostly of simple oxides on GaN. A change of insulator within one group's values was 0.63 eV off, against 1.03 eV for predicting no change, but among the metal oxides alone it was hardly better than predicting no change. Barriers for electrons failed the same check (1.6 eV off, no better than no change), and oxynitrides, the interface's own dipole and the other properties are unchecked.", "properties": {"barrier for holes": {"bar": "missed, with an error in a change of 0.63 eV, where 0.5 was allowed and predicting no change gives 1.03", "least_change_taken_as_resolved": "0.65 eV"}}, "failed": {"barrier for electrons": "an error in a change of 1.63 eV, against a bar of 0.50 and 1.60 for predicting no change"}}, "known_limit": "Against 12 measured cases on GaN and SiC, ten of this method's conduction edges were within about 0.8 eV, as often high as low. MgO's was about 3 eV too low, and that of an oxide of Al and Ti 1.5 eV too high. So a change in the barrier for electrons between insulators was no better than predicting none.", "caveats": ["By our own rule, a cell is partly crystallised if its cations' strongest Bragg peak is over half a perfect crystal's. Glassy ones have 0.15 to 0.4 of it, and some lie between.", "The hybrid's gaps of these glasses can miss those of real films by about 2 eV either way. Silica's is 9.9 eV against a measured 8.9 (Afanas'ev and Stesmans, 2000), and MgO's barriers on GaN are 2.3 eV for holes and 0.1 for electrons, against a measured 1.2 and 2.8 (Supardan and colleagues, 2019)."], "quench_ps": 13.8, "partly_crystallised": false, "strongest_bragg_peak_of_the_cations": 0.236, "barriers_ev": {"electrons": -0.446, "holes": 1.22}, "r2scan_gap_at_one_k_point_ev": 1.775, "largest_force_left_ev_angstrom": 0.372, "structure_from_learned_potential": {"lattice_angstrom": [[9.228, 5.328, 0.0], [-9.228, 5.328, 0.0], [0.0, 0.0, 45.327]], "sites_fractional": [["Si", 0.9972, 0.5023, 0.606], ["Si", 0.164, 0.8365, 0.6048], ["Si", 0.9967, 0.0026, 0.6033], ["Si", 0.1593, 0.3329, 0.6048], ["Si", 0.3318, 0.6717, 0.6051], ["Si", 0.3279, 0.1667, 0.6045], ["Si", 0.4954, 0.4971, 0.6042], ["Si", 0.6594, 0.8337, 0.6031], ["Si", 0.4963, 0.0014, 0.6044], ["Si", 0.6598, 0.3323, 0.6048], ["Si", 0.8314, 0.6693, 0.6045], ["Si", 0.8279, 0.1708, 0.6047], ["C", 0.1638, 0.6685, 0.5912], ["C", 0.3303, 0.0017, 0.5908], ["C", 0.1634, 0.1686, 0.5906], ["C", 0.3289, 0.501, 0.5919], ["C", 0.4965, 0.8359, 0.59], ["C", 0.4948, 0.3316, 0.5901], ["C", 0.6627, 0.6669, 0.5909], ["C", 0.8289, 0.0023, 0.5908], ["C", 0.6621, 0.1676, 0.5904], ["C", 0.8292, 0.5004, 0.5916], ["C", 0.9976, 0.836, 0.5901], ["C", 0.9959, 0.3357, 0.5908], ["Si", 0.166, 0.6668, 0.5495], ["Si", 0.3329, 0.0003, 0.5492], ["Si", 0.1664, 0.167, 0.5489], ["Si", 0.3323, 0.5001, 0.5496], ["Si", 0.4993, 0.8339, 0.5487], ["Si", 0.4992, 0.3327, 0.5489], ["Si", 0.6661, 0.6665, 0.5491], ["Si", 0.8326, 0.0006, 0.549], ["Si", 0.6659, 0.1669, 0.549], ["Si", 0.8327, 0.4999, 0.5496], ["Si", 0.9997, 0.8336, 0.5489], ["Si", 0.9993, 0.334, 0.5493], ["C", 0.1667, 0.5, 0.5353], ["C", 0.3333, 0.8333, 0.5353], ["C", 0.1667, 1.0, 0.5353], ["C", 0.3333, 0.3333, 0.5353], ["C", 0.5, 0.6667, 0.5353], ["C", 0.5, 0.1667, 0.5353], ["C", 0.6667, 0.5, 0.5353], ["C", 0.8333, 0.8333, 0.5353], ["C", 0.6667, 1.0, 0.5353], ["C", 0.8333, 0.3333, 0.5353], ["C", 0.0, 0.6667, 0.5353], ["C", 0.0, 0.1667, 0.5353], ["Si", 0.1667, 0.5, 0.4935], ["Si", 0.3333, 0.8333, 0.4935], ["Si", 0.1667, 1.0, 0.4935], ["Si", 0.3333, 0.3333, 0.4935], ["Si", 0.5, 0.6667, 0.4935], ["Si", 0.5, 0.1667, 0.4935], ["Si", 0.6667, 0.5, 0.4935], ["Si", 0.8333, 0.8333, 0.4935], ["Si", 0.6667, 1.0, 0.4935], ["Si", 0.8333, 0.3333, 0.4935], ["Si", 0.0, 0.6667, 0.4935], ["Si", 0.0, 0.1667, 0.4935], ["C", 0.1667, 0.6667, 0.4796], ["C", 0.3333, 0.0, 0.4796], ["C", 0.1667, 0.1667, 0.4796], ["C", 0.3333, 0.5, 0.4796], ["C", 0.5, 0.8333, 0.4796], ["C", 0.5, 0.3333, 0.4796], ["C", 0.6667, 0.6667, 0.4796], ["C", 0.8333, 0.0, 0.4796], ["C", 0.6667, 0.1667, 0.4796], ["C", 0.8333, 0.5, 0.4796], ["C", 0.0, 0.8333, 0.4796], ["C", 0.0, 0.3333, 0.4796], ["Si", 0.1667, 0.6667, 0.4379], ["Si", 0.3333, 0.0, 0.4379], ["Si", 0.1667, 0.1667, 0.4379], ["Si", 0.3333, 0.5, 0.4379], ["Si", 0.5, 0.8333, 0.4379], ["Si", 0.5, 0.3333, 0.4379], ["Si", 0.6667, 0.6667, 0.4379], ["Si", 0.8333, 0.0, 0.4379], ["Si", 0.6667, 0.1667, 0.4379], ["Si", 0.8333, 0.5, 0.4379], ["Si", 0.0, 0.8333, 0.4379], ["Si", 0.0, 0.3333, 0.4379], ["C", 1.0, 0.5, 0.4242], ["C", 0.1667, 0.8333, 0.4242], ["C", 0.0, 0.0, 0.4242], ["C", 0.1667, 0.3333, 0.4242], ["C", 0.3333, 0.6667, 0.4242], ["C", 0.3333, 0.1667, 0.4242], ["C", 0.5, 0.5, 0.4242], ["C", 0.6667, 0.8333, 0.4242], ["C", 0.5, 1.0, 0.4242], ["C", 0.6667, 0.3333, 0.4242], ["C", 0.8333, 0.6667, 0.4242], ["C", 0.8333, 0.1667, 0.4242], ["Si", 1.0, 0.5, 0.3824], ["Si", 0.1667, 0.8333, 0.3824], ["Si", 0.0, 0.0, 0.3824], ["Si", 0.1667, 0.3333, 0.3824], ["Si", 0.3333, 0.6667, 0.3824], ["Si", 0.3333, 0.1667, 0.3824], ["Si", 0.5, 0.5, 0.3824], ["Si", 0.6667, 0.8333, 0.3824], ["Si", 0.5, 1.0, 0.3824], ["Si", 0.6667, 0.3333, 0.3824], ["Si", 0.8333, 0.6667, 0.3824], ["Si", 0.8333, 0.1667, 0.3824], ["C", 0.1667, 0.6667, 0.3685], ["C", 0.3333, 0.0, 0.3685], ["C", 0.1667, 0.1667, 0.3685], ["C", 0.3333, 0.5, 0.3685], ["C", 0.5, 0.8333, 0.3685], ["C", 0.5, 0.3333, 0.3685], ["C", 0.6667, 0.6667, 0.3685], ["C", 0.8333, 0.0, 0.3685], ["C", 0.6667, 0.1667, 0.3685], ["C", 0.8333, 0.5, 0.3685], ["C", 0.0, 0.8333, 0.3685], ["C", 0.0, 0.3333, 0.3685], ["H", 0.1667, 0.6667, 0.3449], ["H", 0.3333, 0.0, 0.3449], ["H", 0.1667, 0.1667, 0.3449], ["H", 0.3333, 0.5, 0.3449], ["H", 0.5, 0.8333, 0.3449], ["H", 0.5, 0.3333, 0.3449], ["H", 0.6667, 0.6667, 0.3449], ["H", 0.8333, 0.0, 0.3449], ["H", 0.6667, 0.1667, 0.3449], ["H", 0.8333, 0.5, 0.3449], ["H", 0.0, 0.8333, 0.3449], ["H", 0.0, 0.3333, 0.3449], ["Si", 0.0017, 0.5037, 0.0004], ["Si", 0.1685, 0.8388, 0.0001], ["Si", 0.0017, 0.0017, 0.0011], ["Si", 0.1618, 0.3322, 0.9986], ["Si", 0.3289, 0.669, 0.9985], ["Si", 0.3356, 0.1708, 0.0016], ["Si", 0.4998, 0.5047, 0.9998], ["Si", 0.6649, 0.8381, 0.9987], ["Si", 0.5046, 0.0038, 0.999], ["Si", 0.6706, 0.3396, 0.9994], ["Si", 0.8324, 0.6706, 0.9993], ["Si", 0.8357, 0.1741, 0.0007], ["C", 0.166, 0.6712, 0.0138], ["C", 0.3368, 0.0034, 0.0137], ["C", 0.1672, 0.1694, 0.0143], ["C", 0.3298, 0.5008, 0.0123], ["C", 0.4975, 0.8342, 0.0132], ["C", 0.5026, 0.3381, 0.0132], ["C", 0.6667, 0.6715, 0.0139], ["C", 0.8345, 0.0045, 0.0131], ["C", 0.6683, 0.1714, 0.0138], ["C", 0.8352, 0.5052, 0.0136], ["C", 0.0002, 0.8352, 0.0138], ["C", 0.0011, 0.3373, 0.0146], ["Si", 0.1667, 0.6676, 0.0554], ["Si", 0.3342, 0.0002, 0.0555], ["Si", 0.1666, 0.1674, 0.0557], ["Si", 0.3325, 0.5002, 0.0548], ["Si", 0.4993, 0.833, 0.055], ["Si", 0.5009, 0.3344, 0.0553], ["Si", 0.6666, 0.6676, 0.0552], ["Si", 0.8333, 0.0006, 0.0553], ["Si", 0.6669, 0.1675, 0.0554], ["Si", 0.8336, 0.5009, 0.0553], ["Si", 0.9998, 0.8333, 0.0556], ["Si", 0.0003, 0.334, 0.0557], ["C", 0.1667, 0.5, 0.0693], ["C", 0.3333, 0.8333, 0.0693], ["C", 0.1667, 1.0, 0.0693], ["C", 0.3333, 0.3333, 0.0693], ["C", 0.5, 0.6667, 0.0693], ["C", 0.5, 0.1667, 0.0693], ["C", 0.6667, 0.5, 0.0693], ["C", 0.8333, 0.8333, 0.0693], ["C", 0.6667, 1.0, 0.0693], ["C", 0.8333, 0.3333, 0.0693], ["C", 0.0, 0.6667, 0.0693], ["C", 0.0, 0.1667, 0.0693], ["Si", 0.1667, 0.5, 0.1111], ["Si", 0.3333, 0.8333, 0.1111], ["Si", 0.1667, 1.0, 0.1111], ["Si", 0.3333, 0.3333, 0.1111], ["Si", 0.5, 0.6667, 0.1111], ["Si", 0.5, 0.1667, 0.1111], ["Si", 0.6667, 0.5, 0.1111], ["Si", 0.8333, 0.8333, 0.1111], ["Si", 0.6667, 1.0, 0.1111], ["Si", 0.8333, 0.3333, 0.1111], ["Si", 0.0, 0.6667, 0.1111], ["Si", 0.0, 0.1667, 0.1111], ["C", 0.1667, 0.6667, 0.125], ["C", 0.3333, 0.0, 0.125], ["C", 0.1667, 0.1667, 0.125], ["C", 0.3333, 0.5, 0.125], ["C", 0.5, 0.8333, 0.125], ["C", 0.5, 0.3333, 0.125], ["C", 0.6667, 0.6667, 0.125], ["C", 0.8333, 0.0, 0.125], ["C", 0.6667, 0.1667, 0.125], ["C", 0.8333, 0.5, 0.125], ["C", 0.0, 0.8333, 0.125], ["C", 0.0, 0.3333, 0.125], ["Si", 0.1667, 0.6667, 0.1667], ["Si", 0.3333, 0.0, 0.1667], ["Si", 0.1667, 0.1667, 0.1667], ["Si", 0.3333, 0.5, 0.1667], ["Si", 0.5, 0.8333, 0.1667], ["Si", 0.5, 0.3333, 0.1667], ["Si", 0.6667, 0.6667, 0.1667], ["Si", 0.8333, 0.0, 0.1667], ["Si", 0.6667, 0.1667, 0.1667], ["Si", 0.8333, 0.5, 0.1667], ["Si", 0.0, 0.8333, 0.1667], ["Si", 0.0, 0.3333, 0.1667], ["C", 1.0, 0.5, 0.1804], ["C", 0.1667, 0.8333, 0.1804], ["C", 0.0, 0.0, 0.1804], ["C", 0.1667, 0.3333, 0.1804], ["C", 0.3333, 0.6667, 0.1804], ["C", 0.3333, 0.1667, 0.1804], ["C", 0.5, 0.5, 0.1804], ["C", 0.6667, 0.8333, 0.1804], ["C", 0.5, 1.0, 0.1804], ["C", 0.6667, 0.3333, 0.1804], ["C", 0.8333, 0.6667, 0.1804], ["C", 0.8333, 0.1667, 0.1804], ["Si", 1.0, 0.5, 0.2222], ["Si", 0.1667, 0.8333, 0.2222], ["Si", 0.0, 0.0, 0.2222], ["Si", 0.1667, 0.3333, 0.2222], ["Si", 0.3333, 0.6667, 0.2222], ["Si", 0.3333, 0.1667, 0.2222], ["Si", 0.5, 0.5, 0.2222], ["Si", 0.6667, 0.8333, 0.2222], ["Si", 0.5, 1.0, 0.2222], ["Si", 0.6667, 0.3333, 0.2222], ["Si", 0.8333, 0.6667, 0.2222], ["Si", 0.8333, 0.1667, 0.2222], ["C", 0.1667, 0.6667, 0.2361], ["C", 0.3333, 0.0, 0.2361], ["C", 0.1667, 0.1667, 0.2361], ["C", 0.3333, 0.5, 0.2361], ["C", 0.5, 0.8333, 0.2361], ["C", 0.5, 0.3333, 0.2361], ["C", 0.6667, 0.6667, 0.2361], ["C", 0.8333, 0.0, 0.2361], ["C", 0.6667, 0.1667, 0.2361], ["C", 0.8333, 0.5, 0.2361], ["C", 0.0, 0.8333, 0.2361], ["C", 0.0, 0.3333, 0.2361], ["H", 0.1667, 0.6667, 0.2597], ["H", 0.3333, 0.0, 0.2597], ["H", 0.1667, 0.1667, 0.2597], ["H", 0.3333, 0.5, 0.2597], ["H", 0.5, 0.8333, 0.2597], ["H", 0.5, 0.3333, 0.2597], ["H", 0.6667, 0.6667, 0.2597], ["H", 0.8333, 0.0, 0.2597], ["H", 0.6667, 0.1667, 0.2597], ["H", 0.8333, 0.5, 0.2597], ["H", 0.0, 0.8333, 0.2597], ["H", 0.0, 0.3333, 0.2597], ["O", 0.7779, 0.6815, 0.7454], ["N", 0.9001, 0.9806, 0.7452], ["Ti", 0.5907, 0.1922, 0.7644], ["Ti", 0.7507, 0.8053, 0.7688], ["O", 0.6778, 0.3522, 0.7421], ["Ti", 0.0499, 0.066, 0.7757], ["O", 0.1337, 0.3087, 0.9629], ["O", 0.1394, 0.1299, 0.9147], ["O", 0.45, 0.6301, 0.8546], ["O", 0.0042, 0.4327, 0.7696], ["O", 0.1803, 0.2323, 0.7553], ["Ti", 0.3499, 0.3026, 0.776], ["O", 0.3941, 0.3711, 0.886], ["O", 0.82, 0.1857, 0.6407], ["O", 0.8223, 0.8726, 0.6951], ["O", 0.8438, 0.1858, 0.9638], ["O", 0.1341, 0.3125, 0.6408], ["N", 0.0946, 0.7242, 0.7927], ["O", 0.7484, 0.1418, 0.7492], ["Ti", 0.2536, 0.9082, 0.7674], ["O", 0.4652, 0.4316, 0.7444], ["O", 0.52, 0.2332, 0.8472], ["O", 0.2992, 0.6608, 0.8031], ["O", 0.5013, 0.2587, 0.792], ["O", 0.755, 0.5358, 0.8113], ["Ti", 0.6564, 0.1663, 0.6692], ["O", 0.1769, 0.7237, 0.9067], ["Ti", 0.9867, 0.3512, 0.6692], ["Ti", 0.4355, 0.6116, 0.8152], ["Ti", 0.6927, 0.3573, 0.8277], ["O", 0.637, 0.9957, 0.6882], ["O", 0.604, 0.6509, 0.9082], ["N", 0.8471, 0.6904, 0.6425], ["Ti", 0.2979, 0.9904, 0.67], ["O", 0.0166, 0.0056, 0.9641], ["O", 0.9835, 0.7246, 0.6999], ["O", 0.2268, 0.0989, 0.8516], ["Ti", 0.3074, 0.493, 0.7111], ["Ti", 0.179, 0.6066, 0.7694], ["O", 0.148, 0.0154, 0.6902], ["O", 0.4437, 0.6651, 0.6946], ["O", 0.1716, 0.8579, 0.9638], ["Ti", 0.3451, 0.8919, 0.8953], ["O", 0.3588, 0.4227, 0.8042], ["Ti", 0.1414, 0.1797, 0.6707], ["Ti", 0.6604, 0.6775, 0.9464], ["O", 0.3338, 0.9121, 0.8561], ["N", 0.0237, 0.723, 0.8481], ["Ti", 0.8198, 0.3313, 0.9393], ["O", 0.3557, 0.9462, 0.8039], ["Ti", 0.9312, 0.7096, 0.8124], ["Ti", 0.6475, 0.9967, 0.9344], ["Ti", 0.3624, 0.0995, 0.8259], ["O", 0.3534, 0.6955, 0.6405], ["Ti", 0.2083, 0.02, 0.9424], ["Ti", 0.4619, 0.8126, 0.6717], ["Ti", 0.2896, 0.1764, 0.887], ["O", 0.3355, 0.862, 0.6877], ["Ti", 0.4262, 0.5519, 0.8913], ["N", 0.1618, 0.8432, 0.6426], ["Ti", 0.0033, 0.6776, 0.6617], ["O", 0.9105, 0.8644, 0.7963], ["O", 0.109, 0.9338, 0.7495], ["O", 0.8426, 0.0428, 0.9195], ["O", 0.8139, 0.3006, 0.6885], ["O", 0.7012, 0.1851, 0.9175], ["O", 0.495, 0.4754, 0.6397], ["N", 0.6617, 0.8417, 0.9608], ["O", 0.0033, 0.4946, 0.9643], ["O", 0.2471, 0.7661, 0.7456], ["O", 0.6258, 0.8446, 0.7435], ["Ti", 0.0029, 0.1394, 0.9396], ["O", 0.9627, 0.1542, 0.7959], ["O", 0.329, 0.1656, 0.9653], ["O", 0.8211, 0.6752, 0.9632], ["O", 0.6379, 0.3157, 0.6409], ["O", 0.4958, 0.0012, 0.6408], ["O", 0.5081, 0.8901, 0.9072], ["O", 0.4853, 0.1677, 0.683], ["O", 0.4252, 0.06, 0.7487], ["O", 0.3166, 0.3295, 0.6877], ["O", 0.6575, 0.8325, 0.64], ["O", 0.1423, 0.4641, 0.6935], ["O", 0.8344, 0.4165, 0.8546], ["Ti", 0.6462, 0.4957, 0.7314], ["Ti", 0.8833, 0.2495, 0.779], ["N", 0.9981, 0.5069, 0.6441], ["O", 0.1543, 0.5812, 0.8522], ["O", 0.9988, 0.1787, 0.6884], ["O", 0.9873, 0.005, 0.6401], ["O", 0.7314, 0.2441, 0.8003], ["Ti", 0.1604, 0.5809, 0.933], ["Ti", 0.2049, 0.7522, 0.8296], ["Ti", 0.0033, 0.5624, 0.872], ["O", 0.2346, 0.1044, 0.7944], ["O", 0.9628, 0.4603, 0.911], ["O", 0.5254, 0.0088, 0.9634], ["O", 0.2615, 0.5219, 0.9108], ["N", 0.3297, 0.0487, 0.9099], ["Ti", 0.9905, 0.8838, 0.7177], ["O", 0.604, 0.7238, 0.7969], ["O", 0.5092, 0.5168, 0.9639], ["O", 0.2779, 0.5357, 0.7473], ["Ti", 0.7494, 0.994, 0.7239], ["Ti", 0.8206, 0.8425, 0.6569], ["Ti", 0.4924, 0.3475, 0.6675], ["O", 0.692, 0.3503, 0.9634], ["O", 0.2992, 0.6624, 0.9628], ["O", 0.6244, 0.4818, 0.6917], ["O", 0.3158, 0.163, 0.6413]]}, "structure_after_r2scan": {"lattice_angstrom": [[9.228, 5.328, 0.0], [-9.228, 5.328, 0.0], [0.0, 0.0, 45.327]], "sites_fractional": [["Si", 0.9995, 0.4976, 0.6056], ["Si", 0.1673, 0.8326, 0.6046], ["Si", 0.0003, 0.9991, 0.6033], ["Si", 0.1621, 0.3292, 0.6049], ["Si", 0.3344, 0.6673, 0.6052], ["Si", 0.3321, 0.164, 0.6045], ["Si", 0.4994, 0.4941, 0.605], ["Si", 0.6621, 0.8298, 0.6033], ["Si", 0.4993, 0.9976, 0.6044], ["Si", 0.6629, 0.3288, 0.6048], ["Si", 0.8343, 0.6661, 0.6044], ["Si", 0.8304, 0.166, 0.6048], ["C", 0.1664, 0.6647, 0.5911], ["C", 0.3337, 0.9991, 0.5909], ["C", 0.1665, 0.1656, 0.5908], ["C", 0.3319, 0.4974, 0.5923], ["C", 0.499, 0.8325, 0.5902], ["C", 0.498, 0.3293, 0.5903], ["C", 0.665, 0.6639, 0.591], ["C", 0.8316, 0.9985, 0.5911], ["C", 0.6649, 0.1643, 0.5907], ["C", 0.8315, 0.4972, 0.5916], ["C", 0.0005, 0.833, 0.5901], ["C", 0.998, 0.3312, 0.5909], ["Si", 0.1665, 0.6661, 0.5494], ["Si", 0.3335, 0.9999, 0.5491], ["Si", 0.1668, 0.1665, 0.549], ["Si", 0.3328, 0.4994, 0.5497], ["Si", 0.4998, 0.8333, 0.5488], ["Si", 0.4996, 0.3323, 0.549], ["Si", 0.6663, 0.6658, 0.5491], ["Si", 0.8329, 0.9999, 0.5491], ["Si", 0.6662, 0.1662, 0.5491], ["Si", 0.8329, 0.4994, 0.5495], ["Si", 0.0002, 0.8331, 0.5489], ["Si", 0.9996, 0.3333, 0.5492], ["C", 0.1667, 0.5, 0.5353], ["C", 0.3333, 0.8333, 0.5353], ["C", 0.1667, 1.0, 0.5353], ["C", 0.3333, 0.3333, 0.5353], ["C", 0.5, 0.6667, 0.5353], ["C", 0.5, 0.1667, 0.5353], ["C", 0.6667, 0.5, 0.5353], ["C", 0.8333, 0.8333, 0.5353], ["C", 0.6667, 1.0, 0.5353], ["C", 0.8333, 0.3333, 0.5353], ["C", 0.0, 0.6667, 0.5353], ["C", 0.0, 0.1667, 0.5353], ["Si", 0.1667, 0.5, 0.4935], ["Si", 0.3333, 0.8333, 0.4935], ["Si", 0.1667, 1.0, 0.4935], ["Si", 0.3333, 0.3333, 0.4935], ["Si", 0.5, 0.6667, 0.4935], ["Si", 0.5, 0.1667, 0.4935], ["Si", 0.6667, 0.5, 0.4935], ["Si", 0.8333, 0.8333, 0.4935], ["Si", 0.6667, 1.0, 0.4935], ["Si", 0.8333, 0.3333, 0.4935], ["Si", 0.0, 0.6667, 0.4935], ["Si", 0.0, 0.1667, 0.4935], ["C", 0.1667, 0.6667, 0.4796], ["C", 0.3333, 0.0, 0.4796], ["C", 0.1667, 0.1667, 0.4796], ["C", 0.3333, 0.5, 0.4796], ["C", 0.5, 0.8333, 0.4796], ["C", 0.5, 0.3333, 0.4796], ["C", 0.6667, 0.6667, 0.4796], ["C", 0.8333, 0.0, 0.4796], ["C", 0.6667, 0.1667, 0.4796], ["C", 0.8333, 0.5, 0.4796], ["C", 0.0, 0.8333, 0.4796], ["C", 0.0, 0.3333, 0.4796], ["Si", 0.1667, 0.6667, 0.4379], ["Si", 0.3333, 0.0, 0.4379], ["Si", 0.1667, 0.1667, 0.4379], ["Si", 0.3333, 0.5, 0.4379], ["Si", 0.5, 0.8333, 0.4379], ["Si", 0.5, 0.3333, 0.4379], ["Si", 0.6667, 0.6667, 0.4379], ["Si", 0.8333, 0.0, 0.4379], ["Si", 0.6667, 0.1667, 0.4379], ["Si", 0.8333, 0.5, 0.4379], ["Si", 0.0, 0.8333, 0.4379], ["Si", 0.0, 0.3333, 0.4379], ["C", 1.0, 0.5, 0.4242], ["C", 0.1667, 0.8333, 0.4242], ["C", 0.0, 0.0, 0.4242], ["C", 0.1667, 0.3333, 0.4242], ["C", 0.3333, 0.6667, 0.4242], ["C", 0.3333, 0.1667, 0.4242], ["C", 0.5, 0.5, 0.4242], ["C", 0.6667, 0.8333, 0.4242], ["C", 0.5, 1.0, 0.4242], ["C", 0.6667, 0.3333, 0.4242], ["C", 0.8333, 0.6667, 0.4242], ["C", 0.8333, 0.1667, 0.4242], ["Si", 1.0, 0.5, 0.3824], ["Si", 0.1667, 0.8333, 0.3824], ["Si", 0.0, 0.0, 0.3824], ["Si", 0.1667, 0.3333, 0.3824], ["Si", 0.3333, 0.6667, 0.3824], ["Si", 0.3333, 0.1667, 0.3824], ["Si", 0.5, 0.5, 0.3824], ["Si", 0.6667, 0.8333, 0.3824], ["Si", 0.5, 1.0, 0.3824], ["Si", 0.6667, 0.3333, 0.3824], ["Si", 0.8333, 0.6667, 0.3824], ["Si", 0.8333, 0.1667, 0.3824], ["C", 0.1667, 0.6667, 0.3685], ["C", 0.3333, 0.0, 0.3685], ["C", 0.1667, 0.1667, 0.3685], ["C", 0.3333, 0.5, 0.3685], ["C", 0.5, 0.8333, 0.3685], ["C", 0.5, 0.3333, 0.3685], ["C", 0.6667, 0.6667, 0.3685], ["C", 0.8333, 0.0, 0.3685], ["C", 0.6667, 0.1667, 0.3685], ["C", 0.8333, 0.5, 0.3685], ["C", 0.0, 0.8333, 0.3685], ["C", 0.0, 0.3333, 0.3685], ["H", 0.1667, 0.6667, 0.3449], ["H", 0.3333, 0.0, 0.3449], ["H", 0.1667, 0.1667, 0.3449], ["H", 0.3333, 0.5, 0.3449], ["H", 0.5, 0.8333, 0.3449], ["H", 0.5, 0.3333, 0.3449], ["H", 0.6667, 0.6667, 0.3449], ["H", 0.8333, 0.0, 0.3449], ["H", 0.6667, 0.1667, 0.3449], ["H", 0.8333, 0.5, 0.3449], ["H", 0.0, 0.8333, 0.3449], ["H", 0.0, 0.3333, 0.3449], ["Si", 0.0002, 0.5015, 0.9995], ["Si", 0.1666, 0.836, 0.0005], ["Si", 0.0015, 0.0041, 1.0], ["Si", 0.1647, 0.3346, 0.9991], ["Si", 0.3303, 0.6659, 0.9998], ["Si", 0.3349, 0.1678, 0.0006], ["Si", 0.5001, 0.5017, 0.0002], ["Si", 0.6646, 0.8356, 0.9991], ["Si", 0.5033, 0.0008, 1.0], ["Si", 0.6714, 0.3365, 0.9998], ["Si", 0.8337, 0.6693, 0.0001], ["Si", 0.8355, 0.1699, 0.0016], ["C", 0.1657, 0.6687, 0.0136], ["C", 0.3358, 0.0013, 0.0137], ["C", 0.168, 0.1696, 0.0136], ["C", 0.3322, 0.4995, 0.0133], ["C", 0.4978, 0.8323, 0.0137], ["C", 0.5022, 0.3347, 0.013], ["C", 0.6668, 0.6693, 0.014], ["C", 0.8339, 0.0017, 0.0134], ["C", 0.6681, 0.1684, 0.0142], ["C", 0.8355, 0.5037, 0.0137], ["C", 1.0, 0.8366, 0.0137], ["C", 0.0011, 0.3358, 0.0144], ["Si", 0.1662, 0.667, 0.0553], ["Si", 0.334, 1.0, 0.0554], ["Si", 0.1667, 0.1674, 0.0554], ["Si", 0.3328, 0.4997, 0.0552], ["Si", 0.4993, 0.8326, 0.0553], ["Si", 0.5005, 0.3335, 0.0552], ["Si", 0.6665, 0.6673, 0.0554], ["Si", 0.8334, 1.0, 0.0554], ["Si", 0.6668, 0.167, 0.0556], ["Si", 0.8338, 0.5007, 0.0553], ["Si", 0.9997, 0.8339, 0.0554], ["Si", 0.0003, 0.334, 0.0556], ["C", 0.1667, 0.5, 0.0693], ["C", 0.3333, 0.8333, 0.0693], ["C", 0.1667, 1.0, 0.0693], ["C", 0.3333, 0.3333, 0.0693], ["C", 0.5, 0.6667, 0.0693], ["C", 0.5, 0.1667, 0.0693], ["C", 0.6667, 0.5, 0.0693], ["C", 0.8333, 0.8333, 0.0693], ["C", 0.6667, 1.0, 0.0693], ["C", 0.8333, 0.3333, 0.0693], ["C", 0.0, 0.6667, 0.0693], ["C", 0.0, 0.1667, 0.0693], ["Si", 0.1667, 0.5, 0.1111], ["Si", 0.3333, 0.8333, 0.1111], ["Si", 0.1667, 1.0, 0.1111], ["Si", 0.3333, 0.3333, 0.1111], ["Si", 0.5, 0.6667, 0.1111], ["Si", 0.5, 0.1667, 0.1111], ["Si", 0.6667, 0.5, 0.1111], ["Si", 0.8333, 0.8333, 0.1111], ["Si", 0.6667, 1.0, 0.1111], ["Si", 0.8333, 0.3333, 0.1111], ["Si", 0.0, 0.6667, 0.1111], ["Si", 0.0, 0.1667, 0.1111], ["C", 0.1667, 0.6667, 0.125], ["C", 0.3333, 0.0, 0.125], ["C", 0.1667, 0.1667, 0.125], ["C", 0.3333, 0.5, 0.125], ["C", 0.5, 0.8333, 0.125], ["C", 0.5, 0.3333, 0.125], ["C", 0.6667, 0.6667, 0.125], ["C", 0.8333, 0.0, 0.125], ["C", 0.6667, 0.1667, 0.125], ["C", 0.8333, 0.5, 0.125], ["C", 0.0, 0.8333, 0.125], ["C", 0.0, 0.3333, 0.125], ["Si", 0.1667, 0.6667, 0.1667], ["Si", 0.3333, 0.0, 0.1667], ["Si", 0.1667, 0.1667, 0.1667], ["Si", 0.3333, 0.5, 0.1667], ["Si", 0.5, 0.8333, 0.1667], ["Si", 0.5, 0.3333, 0.1667], ["Si", 0.6667, 0.6667, 0.1667], ["Si", 0.8333, 0.0, 0.1667], ["Si", 0.6667, 0.1667, 0.1667], ["Si", 0.8333, 0.5, 0.1667], ["Si", 0.0, 0.8333, 0.1667], ["Si", 0.0, 0.3333, 0.1667], ["C", 1.0, 0.5, 0.1804], ["C", 0.1667, 0.8333, 0.1804], ["C", 0.0, 0.0, 0.1804], ["C", 0.1667, 0.3333, 0.1804], ["C", 0.3333, 0.6667, 0.1804], ["C", 0.3333, 0.1667, 0.1804], ["C", 0.5, 0.5, 0.1804], ["C", 0.6667, 0.8333, 0.1804], ["C", 0.5, 1.0, 0.1804], ["C", 0.6667, 0.3333, 0.1804], ["C", 0.8333, 0.6667, 0.1804], ["C", 0.8333, 0.1667, 0.1804], ["Si", 1.0, 0.5, 0.2222], ["Si", 0.1667, 0.8333, 0.2222], ["Si", 0.0, 0.0, 0.2222], ["Si", 0.1667, 0.3333, 0.2222], ["Si", 0.3333, 0.6667, 0.2222], ["Si", 0.3333, 0.1667, 0.2222], ["Si", 0.5, 0.5, 0.2222], ["Si", 0.6667, 0.8333, 0.2222], ["Si", 0.5, 1.0, 0.2222], ["Si", 0.6667, 0.3333, 0.2222], ["Si", 0.8333, 0.6667, 0.2222], ["Si", 0.8333, 0.1667, 0.2222], ["C", 0.1667, 0.6667, 0.2361], ["C", 0.3333, 0.0, 0.2361], ["C", 0.1667, 0.1667, 0.2361], ["C", 0.3333, 0.5, 0.2361], ["C", 0.5, 0.8333, 0.2361], ["C", 0.5, 0.3333, 0.2361], ["C", 0.6667, 0.6667, 0.2361], ["C", 0.8333, 0.0, 0.2361], ["C", 0.6667, 0.1667, 0.2361], ["C", 0.8333, 0.5, 0.2361], ["C", 0.0, 0.8333, 0.2361], ["C", 0.0, 0.3333, 0.2361], ["H", 0.1667, 0.6667, 0.2597], ["H", 0.3333, 0.0, 0.2597], ["H", 0.1667, 0.1667, 0.2597], ["H", 0.3333, 0.5, 0.2597], ["H", 0.5, 0.8333, 0.2597], ["H", 0.5, 0.3333, 0.2597], ["H", 0.6667, 0.6667, 0.2597], ["H", 0.8333, 0.0, 0.2597], ["H", 0.6667, 0.1667, 0.2597], ["H", 0.8333, 0.5, 0.2597], ["H", 0.0, 0.8333, 0.2597], ["H", 0.0, 0.3333, 0.2597], ["O", 0.7752, 0.5942, 0.751], ["N", 0.9205, 0.9211, 0.7477], ["Ti", 0.6207, 0.1293, 0.7679], ["Ti", 0.768, 0.7346, 0.7708], ["O", 0.7058, 0.2869, 0.745], ["Ti", 0.0709, 0.9888, 0.7803], ["O", 0.149, 0.3332, 0.9625], ["O", 0.1353, 0.1255, 0.9119], ["O", 0.4746, 0.5673, 0.8552], ["O", 0.036, 0.3572, 0.774], ["O", 0.1971, 0.1603, 0.762], ["Ti", 0.3707, 0.2214, 0.7804], ["O", 0.4342, 0.3223, 0.8913], ["O", 0.8241, 0.1742, 0.6411], ["O", 0.8462, 0.8548, 0.6955], ["O", 0.8413, 0.1733, 0.9645], ["O", 0.1382, 0.3064, 0.641], ["N", 0.116, 0.6499, 0.794], ["O", 0.772, 0.0774, 0.7522], ["Ti", 0.2806, 0.8478, 0.7692], ["O", 0.4843, 0.343, 0.7502], ["O", 0.5572, 0.1444, 0.8505], ["O", 0.3214, 0.5855, 0.8032], ["O", 0.5231, 0.178, 0.7968], ["O", 0.7811, 0.4527, 0.8151], ["Ti", 0.6673, 0.1456, 0.6708], ["O", 0.1631, 0.6429, 0.9079], ["Ti", 0.9931, 0.3433, 0.6686], ["Ti", 0.4569, 0.5368, 0.8166], ["Ti", 0.7297, 0.2782, 0.8329], ["O", 0.6502, 0.9784, 0.6894], ["O", 0.6326, 0.6325, 0.9087], ["N", 0.8529, 0.6869, 0.6426], ["Ti", 0.3171, 0.9816, 0.6692], ["O", 0.0171, 0.0205, 0.9629], ["O", 0.9997, 0.7064, 0.6993], ["O", 0.2684, 0.0743, 0.8505], ["Ti", 0.3119, 0.4808, 0.7053], ["Ti", 0.2043, 0.5386, 0.77], ["O", 0.1711, 0.0124, 0.6906], ["O", 0.461, 0.6604, 0.6938], ["O", 0.1612, 0.8512, 0.9644], ["Ti", 0.3142, 0.8328, 0.8988], ["O", 0.3849, 0.3461, 0.8085], ["Ti", 0.1516, 0.1698, 0.6698], ["Ti", 0.6651, 0.6717, 0.9475], ["O", 0.3291, 0.8508, 0.8586], ["N", 0.0454, 0.6453, 0.8494], ["Ti", 0.8187, 0.309, 0.9406], ["O", 0.3765, 0.8662, 0.8065], ["Ti", 0.9503, 0.6289, 0.8136], ["Ti", 0.634, 0.9798, 0.9356], ["Ti", 0.3909, 0.0255, 0.8307], ["O", 0.3564, 0.6865, 0.6407], ["Ti", 0.1868, 0.0076, 0.9436], ["Ti", 0.4743, 0.8036, 0.671], ["Ti", 0.2866, 0.138, 0.8874], ["O", 0.3472, 0.853, 0.6881], ["Ti", 0.458, 0.5033, 0.8932], ["N", 0.1689, 0.835, 0.6426], ["Ti", 0.0115, 0.6696, 0.6606], ["O", 0.9303, 0.786, 0.7975], ["O", 0.1354, 0.8741, 0.749], ["O", 0.8374, 0.0309, 0.9187], ["O", 0.8222, 0.2892, 0.689], ["O", 0.6914, 0.1687, 0.9188], ["O", 0.5076, 0.4747, 0.6406], ["N", 0.6605, 0.8361, 0.9611], ["O", 0.0007, 0.4881, 0.9634], ["O", 0.2746, 0.7042, 0.7476], ["O", 0.6441, 0.7782, 0.7455], ["Ti", 0.9989, 0.1541, 0.9332], ["O", 0.9817, 0.073, 0.8011], ["O", 0.3239, 0.1549, 0.9643], ["O", 0.8251, 0.6735, 0.9639], ["O", 0.6446, 0.3108, 0.641], ["O", 0.4993, 0.9934, 0.6412], ["O", 0.4888, 0.8627, 0.9105], ["O", 0.4972, 0.1548, 0.6835], ["O", 0.4542, 0.9963, 0.752], ["O", 0.326, 0.3242, 0.6869], ["O", 0.6616, 0.8269, 0.6405], ["O", 0.1435, 0.4643, 0.6927], ["O", 0.8694, 0.3396, 0.8598], ["Ti", 0.6559, 0.4188, 0.7337], ["Ti", 0.913, 0.1732, 0.7819], ["N", 0.0002, 0.4972, 0.6438], ["O", 0.1901, 0.5185, 0.8543], ["O", 0.0157, 0.1723, 0.689], ["O", 0.9948, 0.999, 0.6404], ["O", 0.7639, 0.1711, 0.8035], ["Ti", 0.1774, 0.5089, 0.9379], ["Ti", 0.2298, 0.6833, 0.8298], ["Ti", 0.0433, 0.499, 0.8748], ["O", 0.2548, 0.0137, 0.7959], ["O", 0.9971, 0.3547, 0.916], ["O", 0.521, 0.9997, 0.9643], ["O", 0.3062, 0.4927, 0.913], ["N", 0.2877, 0.9908, 0.9102], ["Ti", 0.0316, 0.8729, 0.7176], ["O", 0.6271, 0.6527, 0.7991], ["O", 0.5109, 0.5126, 0.9643], ["O", 0.2959, 0.4698, 0.744], ["Ti", 0.765, 0.9308, 0.7266], ["Ti", 0.8275, 0.8365, 0.657], ["Ti", 0.5094, 0.3396, 0.6663], ["O", 0.6946, 0.3388, 0.9641], ["O", 0.3051, 0.6447, 0.9639], ["O", 0.6309, 0.4487, 0.6947], ["O", 0.3263, 0.1599, 0.6414]]}, "definitions": "The barrier for holes is the channel's valence edge less the insulator's, and that for electrons is the insulator's conduction edge less the channel's. By our own rule, the glass's valence edge passes over one filled level for every 20 anions, which in oxides usually puts it 0.2 to 0.7 eV under the highest, and with nitrogen can put it further. Its conduction edge passes over up to as many empty levels that are spread over fewer than ten atoms.", "run_times": ["r²SCAN and HSE06 on the channel's crystal (8 atoms): 8 s on 16 vCPUs (Intel Xeon).", "melt, quench and vibrations of the glass with PET-MAD, 6 runs (105 atoms): 2,280 to 2,873 s each on 4 vCPUs (AMD EPYC).", "r²SCAN relaxation of the glass in the DFT code, 6 runs (105 atoms): 161 to 489 s each on 16 vCPUs (AMD EPYC).", "levels of the glass in the DFT code, once with HSE06 and twice with dielectric-dependent PBE0, 6 runs (105 atoms): 326 to 529 s each on 16 vCPUs (AMD EPYC, Intel Xeon).", "melt and quench of the insulator on the channel with PET-MAD, 10 runs (278 atoms): 992 to 1,793 s each on 16 vCPUs (AMD EPYC, Intel Xeon).", "r²SCAN relaxation of the stack in the DFT code, 10 runs (374 atoms): 241 to 903 s each on 16 vCPUs (AMD EPYC, Intel Xeon)."]}